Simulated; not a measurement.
{"material": "amorphous SiO₂/largely crystalline HfO₂ with an oxide layer of C, at 3.6×10¹⁴ cations/cm²", "family": "thinner and thicker dipole layers between amorphous silica and largely crystalline hafnia", "design": {"dopant": "C", "codopant": null, "share": 50, "cations": 4}, "added_cations_1e14_per_cm2": {"C": 3.63}, "method": "Learned potentials made this structure. NEP89 quenched the two films, and PET-MAD relaxed them, and then, with every mass set to 25 u, melted the middle of the stack at 5000 K, held it at 3200 K for 4.5 ps, cooled it to 1400 K in 9 ps and then to 100 K, and relaxed it. r²SCAN at 500 eV (PAW, Γ point, dipole correction) then relaxed it for up to 12 steps, towards 0.12 eV/Å. Atoms tagged 0 stayed where the potentials put them, and those tagged 2 moved as one body. The undoped stacks' and crystalline oxides' values were calculated beforehand in the DFT code, with the same PAW files. A threshold shift is the vacuum step of a blank, which is the same stack with a layer of HfO₂, less this stack's. In trials with C alone, at eight cations a cell, no chain of bonds joined the silica to the hafnia in 12 of 16 cells. The shift of such a cell is that of two separate faces with the oxide between them, and not of a bonded gate stack. About half of the carbon was free CO₂. The blank's layer has as many cations as this one. What HSE06 adds to the blank is taken from a blank with eight. No cell was tested for whether bonds still join the silica to the hafnia.", "check_against_measurements": "At this dose the method failed its check. With La, Al and Y, mean shifts from the blank were 0.165 V off, where predicting no shift gives 0.166, though the three came out in the measured order. From the stack with no layer, which wasn't the check's zero, they were 0.05 V off. The measured values were interpolated or scaled from other doses, and the other elements and quantities are unchecked at this one. No measured shift was compared for C.", "limits": "There is no silicon channel, gate metal or fixed charge, and the layer was put at the interface by hand. The potentials have no explicit long-range electrostatics. PET-MAD's energies favour large dipoles more than r²SCAN's do, so it probably exaggerates differences between layers. The slab's free faces can set its gap. The melt's height is fixed by an assumed volume for each oxide, which the added thickness mostly repeats.", "note": "This is one small glass. Its step scatters from glass to glass by 0.6 to 1.2 V, depending on the layer, so only the mean of many is a prediction. A state's shares are as the DFT code divides it among the atoms, and another division would give other shares.", "zero_of_the_shifts": "The blank only adds HfO₂ to HfO₂, which should shift nothing, yet its vacuum step lies 0.21 ± 0.05 V from that of the stack with no layer, for an unknown cause. So the zero of these shifts is unsure by about that much, and those from the blank were mostly more negative than the measured ones.", "r2SCAN": {"vacuum_step_hafnia_less_silica_eV": -0.292, "slab_gap_eV": 4.333, "highest_filled_state_shares": {"O": 0.96, "Si": 0.0, "Hf": 0.04, "C": 0.0}, "lowest_empty_state_shares": {"O": 0.7, "Si": 0.18, "Hf": 0.06, "C": 0.06}, "threshold_shift_V": -1.051, "largest_force_left_eV_per_angstrom": 0.108, "dopants": {"C": {"effective_coordination_number": 2.0, "oxygen_bond_angstrom": 1.161, "share_of_its_oxygens_on_Si": 0.0, "share_of_its_oxygens_on_Hf": 0.0}}, "Si_O_Si_bridges": 47, "oxygens_on_one_Si": 2, "O_O_bonds": 0}, "structure_from_the_learned_potentials": {"cell_angstrom": [10.5, 10.5, 28.0], "elements": "O O O O O Si Si O Si Si Si O Si Si O O O Si O Si Si O O Si Si Si O O O O O Si O O O O O O O O Si O O O Si O O O O O O O O Si O O O Si Si O Si Si Si O Si O Si O O O O O Hf O O O Hf O Hf O O O O O O O Hf O O O Hf Hf O O O O Hf O O O O O O Hf Hf O Hf O Hf O O Hf O O Hf Hf O O Hf O Hf O Hf O Hf O Hf O O Hf O Hf O O Hf O O O O O O O Hf Hf O O C O C O O C O C O O", "tags": "101011000000111100101101001100010011001110100001010111001011010010110110211222221212112212212221212111111112222111222112211211122212121221211211111111111111", "positions_angstrom": [[2.262, 2.382, 15.435], [6.463, 9.793, 5.044], [8.063, 5.696, 12.037], [7.145, 3.904, 5.425], [5.18, 5.437, 11.709], [9.293, 0.762, 8.784], [5.062, 9.721, 5.882], [4.737, 3.018, 5.968], [2.286, 0.317, 5.962], [1.471, 7.931, 7.231], [6.609, 5.971, 8.317], [3.157, 4.156, 7.698], [1.476, 5.825, 13.056], [9.434, 5.855, 11.118], [1.155, 8.121, 8.847], [2.796, 4.98, 12.574], [5.326, 6.929, 7.943], [5.747, 4.28, 6.16], [1.762, 7.422, 13.22], [3.699, 2.698, 7.158], [0.088, 8.566, 9.997], [4.307, 3.179, 10.961], [3.79, 0.089, 5.326], [3.782, 4.706, 11.314], [8.681, 3.822, 5.993], [6.807, 9.943, 8.311], [9.774, 9.899, 9.526], [4.188, 8.598, 10.735], [4.597, 8.189, 5.772], [6.177, 4.528, 7.71], [0.676, 4.201, 8.337], [3.737, 2.102, 9.854], [8.748, 3.639, 7.613], [8.982, 10.395, 5.105], [0.25, 5.607, 12.013], [6.841, 5.98, 9.865], [1.889, 9.407, 6.673], [8.011, 6.479, 7.596], [9.756, 2.143, 9.52], [7.652, 0.77, 8.744], [2.158, 4.149, 8.955], [4.516, 2.015, 8.377], [4.768, 3.633, 17.093], [9.978, 0.842, 7.321], [9.97, 1.032, 5.705], [5.452, 10.163, 7.421], [8.366, 7.775, 5.282], [3.523, 0.669, 10.521], [2.732, 6.909, 6.978], [0.806, 9.02, 11.384], [0.962, 0.732, 5.097], [2.863, 9.83, 12.754], [2.23, 2.656, 9.601], [1.462, 8.977, 12.867], [9.45, 2.54, 5.346], [2.49, 1.681, 6.835], [6.493, 7.687, 11.868], [7.912, 9.303, 5.623], [5.8, 8.84, 11.012], [6.593, 9.072, 9.641], [9.066, 6.73, 6.337], [6.611, 6.132, 11.438], [4.341, 6.862, 6.633], [4.889, 5.607, 5.728], [3.894, 10.006, 11.547], [9.337, 5.275, 5.655], [9.739, 3.646, 8.884], [5.503, 10.175, 11.949], [0.046, 7.358, 6.667], [2.834, 5.176, 10.038], [9.302, 4.663, 10.042], [7.828, 9.237, 7.257], [9.625, 9.353, 21.416], [8.937, 7.509, 17.169], [4.332, 5.828, 19.254], [0.237, 0.603, 21.137], [6.956, 7.602, 22.507], [5.805, 2.353, 22.946], [4.365, 2.351, 21.427], [2.997, 9.344, 22.889], [5.005, 7.857, 17.182], [0.552, 5.853, 22.952], [5.513, 5.995, 14.485], [5.805, 5.856, 22.946], [6.446, 3.065, 13.518], [7.764, 0.801, 17.682], [6.957, 4.103, 22.512], [2.995, 5.847, 22.9], [0.005, 0.15, 17.13], [0.238, 4.101, 21.14], [9.622, 2.353, 21.419], [8.865, 9.407, 17.741], [2.96, 0.601, 20.941], [5.485, 4.101, 21.13], [2.996, 2.343, 22.905], [1.044, 5.221, 14.475], [9.623, 5.853, 21.415], [9.974, 2.157, 19.178], [0.553, 2.35, 22.956], [4.87, 0.42, 17.36], [4.693, 9.347, 19.341], [5.259, 2.285, 19.351], [10.431, 5.899, 19.188], [3.422, 9.102, 17.531], [8.864, 5.733, 17.997], [9.768, 4.366, 16.893], [6.088, 0.432, 18.904], [5.486, 7.599, 21.121], [4.368, 5.849, 21.426], [2.962, 7.589, 20.941], [8.244, 2.356, 22.884], [5.812, 7.571, 18.879], [2.32, 7.376, 17.542], [10.2, 2.248, 15.729], [1.705, 7.598, 22.526], [1.703, 4.098, 22.532], [8.213, 4.103, 20.927], [8.702, 7.846, 13.856], [0.985, 3.94, 15.921], [8.212, 0.607, 20.927], [6.954, 0.603, 22.51], [2.011, 4.593, 17.462], [0.98, 0.543, 19.07], [8.244, 9.353, 22.877], [2.08, 5.996, 18.777], [7.594, 3.644, 18.039], [3.657, 1.979, 16.909], [2.96, 4.09, 20.948], [0.554, 9.35, 22.953], [4.37, 9.349, 21.418], [2.68, 10.389, 16.145], [1.705, 0.599, 22.528], [9.886, 9.559, 19.351], [0.241, 7.603, 21.132], [5.742, 4.141, 18.698], [5.805, 9.353, 22.94], [8.245, 5.857, 22.879], [7.148, 9.1, 18.769], [8.215, 7.601, 20.925], [0.619, 9.78, 14.003], [6.962, 5.935, 18.763], [5.483, 0.603, 21.125], [9.033, 2.389, 17.498], [1.021, 0.656, 15.423], [5.0, 1.722, 14.731], [7.368, 5.39, 15.73], [10.003, 1.681, 12.627], [2.111, 9.538, 18.904], [5.724, 2.395, 14.116], [9.594, 7.312, 10.38], [0.589, 1.976, 12.934], [6.433, 5.699, 15.111], [2.261, 1.83, 18.232], [8.538, 8.712, 14.589], [8.353, 9.6, 15.329], [8.924, 1.374, 12.364]]}, "structure_after_r2SCAN": {"cell_angstrom": [10.5, 10.5, 28.0], "elements": "O O O O O Si Si O Si Si Si O Si Si O O O Si O Si Si O O Si Si Si O O O O O Si O O O O O O O O Si O O O Si O O O O O O O O Si O O O Si Si O Si Si Si O Si O Si O O O O O Hf O O O Hf O Hf O O O O O O O Hf O O O Hf Hf O O O O Hf O O O O O O Hf Hf O Hf O Hf O O Hf O O Hf Hf O O Hf O Hf O Hf O Hf O Hf O O Hf O Hf O O Hf O O O O O O O Hf Hf O O C O C O O C O C O O", "tags": "101011000000111100101101001100010011001110100001010111001011010010110110211222221212112212212221212111111112222111222112211211122212121221211211111111111111", "positions_angstrom": [[2.414, 2.014, 15.413], [6.463, 9.793, 5.044], [8.074, 5.654, 12.029], [7.145, 3.904, 5.425], [5.206, 5.39, 11.723], [9.305, 0.742, 8.792], [5.062, 9.721, 5.882], [4.737, 3.018, 5.968], [2.286, 0.317, 5.962], [1.471, 7.931, 7.231], [6.609, 5.971, 8.317], [3.157, 4.156, 7.698], [1.497, 5.675, 13.072], [9.454, 5.815, 11.131], [1.157, 8.1, 8.838], [2.814, 4.849, 12.561], [5.326, 6.929, 7.943], [5.747, 4.28, 6.16], [1.825, 7.27, 13.203], [3.699, 2.698, 7.158], [0.096, 8.527, 9.998], [4.337, 3.132, 10.941], [3.79, 0.089, 5.326], [3.815, 4.65, 11.313], [8.681, 3.822, 5.993], [6.807, 9.943, 8.311], [9.798, 9.879, 9.533], [4.219, 8.561, 10.686], [4.597, 8.189, 5.772], [6.177, 4.528, 7.71], [0.676, 4.201, 8.337], [3.735, 2.068, 9.852], [8.748, 3.639, 7.613], [8.982, 10.395, 5.105], [0.266, 5.524, 12.014], [6.833, 5.972, 9.862], [1.889, 9.407, 6.673], [8.011, 6.479, 7.596], [9.765, 2.129, 9.517], [7.664, 0.76, 8.749], [2.162, 4.14, 8.959], [4.516, 2.015, 8.377], [4.95, 3.202, 17.067], [9.978, 0.842, 7.321], [9.97, 1.032, 5.705], [5.452, 10.163, 7.421], [8.366, 7.775, 5.282], [3.506, 0.634, 10.518], [2.732, 6.909, 6.978], [0.864, 8.924, 11.364], [0.962, 0.732, 5.097], [2.904, 9.706, 12.738], [2.236, 2.64, 9.589], [1.523, 8.821, 12.838], [9.45, 2.54, 5.346], [2.49, 1.681, 6.835], [6.507, 7.656, 11.864], [7.912, 9.303, 5.623], [5.823, 8.808, 10.997], [6.621, 9.053, 9.63], [9.066, 6.73, 6.337], [6.627, 6.097, 11.441], [4.341, 6.862, 6.633], [4.889, 5.607, 5.728], [3.904, 9.952, 11.518], [9.337, 5.275, 5.655], [9.742, 3.633, 8.883], [5.507, 10.144, 11.914], [0.046, 7.358, 6.667], [2.869, 5.147, 10.04], [9.295, 4.645, 10.033], [7.828, 9.237, 7.257], [9.853, 8.881, 21.394], [9.142, 7.083, 17.16], [4.529, 5.362, 19.212], [0.466, 0.131, 21.115], [7.184, 7.13, 22.485], [6.033, 1.881, 22.924], [4.593, 1.879, 21.405], [3.225, 8.872, 22.867], [5.224, 7.414, 17.146], [0.781, 5.381, 22.93], [5.209, 5.829, 14.604], [6.033, 5.384, 22.924], [6.574, 2.884, 13.694], [7.947, 0.376, 17.687], [7.185, 3.631, 22.49], [3.224, 5.376, 22.878], [0.15, -0.223, 17.141], [0.466, 3.629, 21.118], [9.85, 1.881, 21.397], [9.044, 8.978, 17.754], [3.188, 0.129, 20.919], [5.713, 3.629, 21.109], [3.224, 1.871, 22.883], [1.1, 4.997, 14.464], [9.852, 5.381, 21.393], [10.171, 1.727, 19.158], [0.781, 1.878, 22.934], [5.042, -0.005, 17.326], [4.881, 8.884, 19.303], [5.451, 1.832, 19.32], [10.631, 5.434, 19.169], [3.633, 8.673, 17.477], [9.051, 5.319, 18.005], [9.915, 3.988, 16.834], [6.262, -0.018, 18.873], [5.714, 7.127, 21.099], [4.596, 5.377, 21.404], [3.191, 7.117, 20.919], [8.472, 1.885, 22.862], [6.004, 7.114, 18.858], [2.548, 6.922, 17.548], [10.366, 1.879, 15.694], [1.933, 7.126, 22.504], [1.931, 3.626, 22.51], [8.441, 3.631, 20.905], [9.124, 7.409, 13.934], [1.117, 3.602, 15.842], [8.441, 0.135, 20.905], [7.182, 0.132, 22.488], [2.155, 4.174, 17.393], [1.177, 0.102, 19.065], [8.472, 8.882, 22.855], [2.296, 5.533, 18.757], [7.776, 3.211, 17.979], [3.827, 1.565, 16.878], [3.188, 3.619, 20.926], [0.782, 8.879, 22.932], [4.598, 8.877, 21.396], [2.857, 9.956, 16.088], [1.933, 0.127, 22.506], [10.113, 9.086, 19.326], [0.469, 7.132, 21.11], [5.945, 3.691, 18.674], [6.033, 8.881, 22.918], [8.473, 5.385, 22.857], [7.337, 8.652, 18.758], [8.443, 7.129, 20.903], [0.658, 9.583, 13.97], [7.164, 5.488, 18.806], [5.711, 0.131, 21.103], [9.228, 1.959, 17.482], [1.184, 0.301, 15.482], [5.15, 1.344, 14.693], [7.08, 5.313, 15.875], [9.959, 1.437, 12.441], [2.326, 9.122, 18.838], [5.864, 2.12, 14.192], [9.606, 7.276, 10.394], [0.518, 1.888, 12.611], [6.126, 5.586, 15.266], [2.427, 1.404, 18.181], [8.837, 8.271, 14.637], [8.518, 9.158, 15.336], [8.904, 0.98, 12.291]]}, "run_times": ["melt and quench of 2 cells with the learned potential PET-MAD, 64 runs (156 atoms): 2,138 to 4,787 s each on 4 vCPUs (AMD EPYC, Intel Xeon).", "r²SCAN relaxation, 121 runs (156 atoms): 128 to 679 s each on 16 vCPUs (AMD EPYC, Intel Xeon).", "HSE06 single point, 3 runs (156 atoms): 426 to 552 s each on 16 vCPUs (AMD EPYC)."]}